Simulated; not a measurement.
{"formula": "Ti5CN4", "space_group": "R-3m", "property": "plasma frequency and Fermi velocity", "method": {"name": "r²SCAN", "program": "The DFT code and BoltzTraP2 26.3.1", "known_error": "In our tests on 28 metals, its plasma frequencies missed the measured ones by 13% in the median and were mostly too high, most of all in the magnets Fe and FeSn, at 1.7 and 2.6 times the measured."}, "notes": ["BoltzTraP2 interpolated the bands from 4807 irreducible k-points. The sums over the Fermi surface are at 300 K, without spin–orbit coupling. The plasma frequency is Drude's, unscreened. All electrons are taken to have one mean free path λ, which isn't calculated. Correlations that make electrons heavier are left out."], "structure": {"cell": {"a": 3.007, "c": 36.798}, "sites": [["Ti", "3a", 0, 0, 0], ["Ti", "6c", 0, 0, 0.1998], ["Ti", "6c", 0, 0, 0.3994], ["C", "3b", 0, 0, 0.5], ["N", "6c", 0, 0, 0.0988], ["N", "6c", 0, 0, 0.3001]], "relaxed_in": "r²SCAN", "starting_structure": "a calculated one from the Materials Project"}, "values": {"plasma_frequency_eV": 6.33, "rms_fermi_velocity_1e5_m_per_s": 6.26, "resistivity_times_mean_free_path_1e-16_ohm_m2": 8.06, "lowest_plasma_frequency_eV": 6.03, "highest_plasma_frequency_eV": 6.47, "resistivity_times_mean_free_path_along_best_axis_1e-16_ohm_m2": 7.71, "resistivity_times_mean_free_path_along_worst_axis_1e-16_ohm_m2": 8.88}, "ground_state": {"method": "r²SCAN", "program": "dft", "energy_above_hull_meV_per_atom": 11, "magnetic_order": "none"}, "notes_on_the_results": {"notes": ["The plasma frequency is 6.47 eV in the ab plane and 6.03 along c, with a root mean square of 6.33.", "The resistivity times λ is 7.71 × 10⁻¹⁶ Ω m² in the ab plane and 8.88 along c, with a harmonic mean of 8.06."]}, "run_times": {"this_property": ["r²SCAN single point with band energies (10 atoms, 578 k-points, bands at 72 k-points): 16 s on 4 vCPUs (AMD EPYC).", "r²SCAN single point with band energies, 10 runs (10 atoms, 578 k-points): from 4 s (bands at 240 k-points) to 19 s (bands at 1,602 k-points) on 16 vCPUs (AMD EPYC), summing to 1.9 min.", "BoltzTraP2, band interpolation and Boltzmann transport, 4 runs (10 atoms, 7 bands): from 9 s (240 irreducible k-points) to 23 s (1,633 irreducible k-points) on 4 vCPUs (Intel Xeon), summing to 55 s.", "BoltzTraP2, band interpolation and Boltzmann transport (10 atoms, 7 bands, 4,807 irreducible k-points): 93 s on 32 vCPUs (Intel Xeon).", "Together these used 84 vCPU-minutes."]}}